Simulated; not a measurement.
{"formula": "NiFe(BO3)2", "space_group": "R-3", "property": "electric field gradients and quadrupole couplings", "method": {"name": "r²SCAN+U (U = 2.4 eV on Ni and 2.5 eV on Fe)", "program": "our DFT code", "known_error": "In our tests on 74 crystals, none a known magnet or with a U, 83 quadrupole couplings lay typically 10% from the measured ones, but small ones can be far off, and in four salts with nearly degenerate d orbitals Fe's Mössbauer splittings were mostly 1.6 to 3 times too large."}, "notes": ["The gradients are for atoms at rest. Vzz is the tensor's principal value of largest size. A coupling is the size of eQVzz/h, for the isotope's tabulated quadrupole moment Q (Stone, IAEA, INDC(NDS)-0833, 2021).", "The gradient at Ni is less sure than the known error says. In our repeats of gradients over 0.3 × 10²¹ V/m² that passed our other checks, our DFT code's and VASP's sizes differed by over a quarter at 17 of 48 sites of Ni and 12 of 44 of Ir, against 4% of all others.", "The gradients are those of the magnetic state, whose order, uneven filling of the orbitals or slight distortion can give a site a gradient or an asymmetry that the structure's symmetry forbids. Where it makes a site's atoms differ, the largest is given. An NQR line leaves out the hyperfine field of that order, which would split it.", "The remaining notes are on the crystal's structure and ground state.", "r²SCAN+U can choose the wrong magnetic order, or give one to a crystal that really has none."], "caution": "Some of these results are doubtful; see the notes after them.", "structure": {"cell": {"a": 4.598, "c": 14.407}, "sites": [["Ni", "3a", 0, 0, 0], ["Fe", "3b", 0, 0, 0.5], ["B", "6c", 0, 0, 0.2499], ["O", "18f", 0.0031, 0.3001, 0.2495]], "relaxed_in": "r²SCAN+U (U = 2.4 eV on Ni and 2.5 eV on Fe)", "starting_structure": "a calculated one from the Open Quantum Materials Database"}, "values": {"sites": {"Ni": {"Vzz_1e21_V_per_m2": -0.25, "asymmetry": 0.0, "isotope": "61Ni", "quadrupole_coupling_size_MHz": 0.994, "highest_NQR_line_MHz": 0.497}, "Fe": {"Vzz_1e21_V_per_m2": -2.34, "asymmetry": 0.0}, "B": {"Vzz_1e21_V_per_m2": 2.78, "asymmetry": 0.0, "Vzz_axis": "along c", "isotope": "11B", "quadrupole_coupling_size_MHz": 2.73, "highest_NQR_line_MHz": 1.36}, "O": {"Vzz_1e21_V_per_m2": -7.89, "asymmetry": 0.12, "isotope": "17O", "quadrupole_coupling_size_MHz": 4.88, "highest_NQR_line_MHz": 1.46}}}, "ground_state": {"method": "r²SCAN+U", "program": "our DFT code", "energy_above_hull_meV_per_atom": 51, "magnetic_order": "ferromagnetic"}, "notes_on_the_results": {"notes": ["By Löwdin's projections, B's p orbital along the axis of Vzz holds 0.51 electrons, and the two across it 0.64 each on average. These counts move charge from anions to cations, so they compare only between sites with like neighbours, and to about 0.03 electron. In our tests an imbalance of under 0.2 electron followed the gradient poorly.", "At Ni, Fe and O, a coarser mesh of k-points may change the gradient by up to a quarter, or by 0.04 × 10²¹ V/m² where it is small.", "The remaining notes are on the crystal's structure and ground state.", "The Fe ions lie on a symmetry axis and, by a rough count from the net moment, may have their d level partly filled, and no run started from a Jahn–Teller distortion that alternates from ion to ion. So r²SCAN+U could have missed a gap that needs such a distortion, or an order of the orbitals or charges.", "The electrons with a U may settle in several states, and this is the lowest that a search found in this cell.", "The crystal comes out as a metal with its U, which suits insulators: a U favours moments, and an order of charges or orbitals that would open a gap can be missed."]}, "run_times": {"this_property": ["Our DFT code, r²SCAN+U single point with electric field gradients, 2 runs (10 atoms, spin-polarised): 62 s (2,560 k-points) and 87 s (5,292 k-points) on 16 vCPUs (AMD EPYC).", "Our DFT code, r²SCAN+U single point (10 atoms, 1,600 k-points, spin-polarised): 40 s on 16 vCPUs (AMD EPYC).", "Together these used 50 vCPU-minutes."]}}